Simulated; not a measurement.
{"series": "On the (110) face of a rutile difluoride, SiCl₃(CH₃) hands one Cl to a metal atom, and leaves with one of the surface's halogen atoms", "what_changes": "the compound", "about": "These values are gathered from the members' own records, and the series may have further members that aren't given here. A pair of members is compared in the methods that have both. The methods disagree on it if two put it in opposite orders, each by more than any stated margin, and it's otherwise too close to tell if one is within that margin. Signs are counted likewise. A percentage is null where the mean size is within the margin. Agreement between methods doesn't show that they're right.", "quantities": [{"quantity": "the barrier from the lowest earlier minimum on the surface to the saddle, in eV", "methods_and_checks": ["A model of a step in thermal atomic layer etching. Materials and reagents are varied systematically, so this pair needn't be a known or workable etch. A star marks what is bound to the surface. Each gas is the one written molecule, though some would condense or form dimers, as those of Al and Ga do strongly. Plane-wave PAW DFT on slabs in the DFT code, with no zero-point terms. A learned potential proposed the structures, r²SCAN+rVV10 converged them, and any other method is a single point on those. This sort missed our check against the temperatures at which chlorosilanes begin to exchange Cl for F on fluoride powders, which tests only an order. Over 14 cases, the path's highest point over the free reagent in r²SCAN+rVV10 put 16 of 22 like pairs (73%) in the measured order, where the mark was 75% and chance gives 50%. No other reagent or sort of surface was tested. Si(CH₃)₄, which doesn't react, lay above SiCl₄ on 5 of the 5 fluorides that have both values, where the mark was 5 of 6. No single step's measured barrier was found. RPBE has no dispersion term, so can put a state that dispersion binds, as it does a large adsorbed molecule, far too high. The methods' agreement is therefore also counted without it. A search with twice the effort and another seed led DFT to a highest saddle or a product over 0.1 eV lower in 8 of 28 repeated cases (by up to 1.19 eV), and to another sort of outcome in 3. On bare oxides alone, it found a lower one in 4 of 7. "], "members": [{"member": "MgF₂", "note": "F* + SiCl₃(CH₃) → Cl* + SiFCl₂(CH₃). Si goes to a bridging F that isn't bonded to that Mg atom. Once the gas had left, the ligand moved to another atom.", "r²SCAN+rVV10": 0.84, "HSE06-D3(BJ)": 0.84, "rev-vdW-DF2": 0.8, "RPBE": 0.91, "ωB97M-V": 0.82}, {"member": "ZnF₂", "note": "F* + SiCl₃(CH₃) → Cl* + SiFCl₂(CH₃). Si goes to a bridging F that isn't bonded to that Zn atom.", "r²SCAN+rVV10": 0.8, "HSE06-D3(BJ)": 0.78, "rev-vdW-DF2": 0.73, "RPBE": 0.78, "ωB97M-V": 0.74}], "agreement": {"margin": 0.03, "all methods but RPBE": {"on_each_member's_sign": {"agree": 2, "disagree": 0}, "on_each_pair's_order": {"agree": 1, "disagree": 0}}, "all methods": {"on_each_member's_sign": {"agree": 2, "disagree": 0}, "on_each_pair's_order": {"agree": 1, "disagree": 0}}, "HSE06-D3(BJ) against r²SCAN+rVV10": {"on_each_member's_sign": {"agree": 2, "disagree": 0}, "on_each_pair's_order": {"agree": 1, "disagree": 0}, "mean_difference": -0.01, "mean_absolute_difference_as_percent_of_the_mean_size": 1.2, "mean_absolute_difference_in_changes_between_members_as_percent_of_their_mean_size": 50.0}, "rev-vdW-DF2 against r²SCAN+rVV10": {"on_each_member's_sign": {"agree": 2, "disagree": 0}, "on_each_pair's_order": {"agree": 1, "disagree": 0}, "mean_difference": -0.055, "mean_absolute_difference_as_percent_of_the_mean_size": 6.7, "mean_absolute_difference_in_changes_between_members_as_percent_of_their_mean_size": 75.0}, "ωB97M-V against r²SCAN+rVV10": {"on_each_member's_sign": {"agree": 2, "disagree": 0}, "on_each_pair's_order": {"agree": 1, "disagree": 0}, "mean_difference": -0.04, "mean_absolute_difference_as_percent_of_the_mean_size": 4.9, "mean_absolute_difference_in_changes_between_members_as_percent_of_their_mean_size": 100.0}, "RPBE against r²SCAN+rVV10": {"on_each_member's_sign": {"agree": 2, "disagree": 0}, "on_each_pair's_order": {"agree": 1, "disagree": 0}, "mean_difference": 0.025, "mean_absolute_difference_as_percent_of_the_mean_size": 5.5, "mean_absolute_difference_in_changes_between_members_as_percent_of_their_mean_size": 225.0}}}, {"quantity": "the largest rise on the whole way from the reactants to the products, any desorption included, in eV", "methods_and_checks": ["A model of a step in thermal atomic layer etching. Materials and reagents are varied systematically, so this pair needn't be a known or workable etch. A star marks what is bound to the surface. Each gas is the one written molecule, though some would condense or form dimers, as those of Al and Ga do strongly. Plane-wave PAW DFT on slabs in the DFT code, with no zero-point terms. A learned potential proposed the structures, r²SCAN+rVV10 converged them, and any other method is a single point on those. This sort missed our check against the temperatures at which chlorosilanes begin to exchange Cl for F on fluoride powders, which tests only an order. Over 14 cases, the path's highest point over the free reagent in r²SCAN+rVV10 put 16 of 22 like pairs (73%) in the measured order, where the mark was 75% and chance gives 50%. No other reagent or sort of surface was tested. Si(CH₃)₄, which doesn't react, lay above SiCl₄ on 5 of the 5 fluorides that have both values, where the mark was 5 of 6. No single step's measured barrier was found. RPBE has no dispersion term, so can put a state that dispersion binds, as it does a large adsorbed molecule, far too high. The methods' agreement is therefore also counted without it. A search with twice the effort and another seed led DFT to a highest saddle or a product over 0.1 eV lower in 8 of 28 repeated cases (by up to 1.19 eV), and to another sort of outcome in 3. On bare oxides alone, it found a lower one in 4 of 7. "], "members": [{"member": "MgF₂", "note": "F* + SiCl₃(CH₃) → Cl* + SiFCl₂(CH₃). Si goes to a bridging F that isn't bonded to that Mg atom. Once the gas had left, the ligand moved to another atom. In r²SCAN+rVV10 it is the leaving molecule's desorption (with any later settling of the surface), after the exchange, from the most strongly bound state that a separate search found, into which no path was calculated. Along the path alone it's 0.84 eV.", "r²SCAN+rVV10": 1.17, "HSE06-D3(BJ)": 1.19, "rev-vdW-DF2": 0.97, "RPBE": 0.96, "ωB97M-V": 1.14}, {"member": "ZnF₂", "note": "F* + SiCl₃(CH₃) → Cl* + SiFCl₂(CH₃). Si goes to a bridging F that isn't bonded to that Zn atom. In r²SCAN+rVV10 it is the leaving molecule's desorption (with any later settling of the surface), after the exchange, from the most strongly bound state that a separate search found, into which no path was calculated. Along the path alone it's 0.80 eV.", "r²SCAN+rVV10": 1.1, "HSE06-D3(BJ)": 1.04, "rev-vdW-DF2": 0.79, "RPBE": 1.0, "ωB97M-V": 1.0}], "agreement": {"margin": 0.03, "all methods but RPBE": {"on_each_member's_sign": {"agree": 2, "disagree": 0}, "on_each_pair's_order": {"agree": 1, "disagree": 0}}, "all methods": {"on_each_member's_sign": {"agree": 2, "disagree": 0}, "on_each_pair's_order": {"agree": 0, "disagree": 1}}, "HSE06-D3(BJ) against r²SCAN+rVV10": {"on_each_member's_sign": {"agree": 2, "disagree": 0}, "on_each_pair's_order": {"agree": 1, "disagree": 0}, "mean_difference": -0.02, "mean_absolute_difference_as_percent_of_the_mean_size": 3.5, "mean_absolute_difference_in_changes_between_members_as_percent_of_their_mean_size": 114.3}, "rev-vdW-DF2 against r²SCAN+rVV10": {"on_each_member's_sign": {"agree": 2, "disagree": 0}, "on_each_pair's_order": {"agree": 1, "disagree": 0}, "mean_difference": -0.255, "mean_absolute_difference_as_percent_of_the_mean_size": 22.5, "mean_absolute_difference_in_changes_between_members_as_percent_of_their_mean_size": 157.1}, "ωB97M-V against r²SCAN+rVV10": {"on_each_member's_sign": {"agree": 2, "disagree": 0}, "on_each_pair's_order": {"agree": 1, "disagree": 0}, "mean_difference": -0.065, "mean_absolute_difference_as_percent_of_the_mean_size": 5.7, "mean_absolute_difference_in_changes_between_members_as_percent_of_their_mean_size": 100.0}, "RPBE against r²SCAN+rVV10": {"on_each_member's_sign": {"agree": 2, "disagree": 0}, "on_each_pair's_order": {"agree": 0, "disagree": 1}, "mean_difference": -0.155, "mean_absolute_difference_as_percent_of_the_mean_size": 13.7, "mean_absolute_difference_in_changes_between_members_as_percent_of_their_mean_size": 157.1}}}, {"quantity": "the saddle's energy from the gas, in eV", "methods_and_checks": ["A model of a step in thermal atomic layer etching. Materials and reagents are varied systematically, so this pair needn't be a known or workable etch. A star marks what is bound to the surface. Each gas is the one written molecule, though some would condense or form dimers, as those of Al and Ga do strongly. Plane-wave PAW DFT on slabs in the DFT code, with no zero-point terms. A learned potential proposed the structures, r²SCAN+rVV10 converged them, and any other method is a single point on those. This sort missed our check against the temperatures at which chlorosilanes begin to exchange Cl for F on fluoride powders, which tests only an order. Over 14 cases, the path's highest point over the free reagent in r²SCAN+rVV10 put 16 of 22 like pairs (73%) in the measured order, where the mark was 75% and chance gives 50%. No other reagent or sort of surface was tested. Si(CH₃)₄, which doesn't react, lay above SiCl₄ on 5 of the 5 fluorides that have both values, where the mark was 5 of 6. No single step's measured barrier was found. RPBE has no dispersion term, so can put a state that dispersion binds, as it does a large adsorbed molecule, far too high. The methods' agreement is therefore also counted without it. A search with twice the effort and another seed led DFT to a highest saddle or a product over 0.1 eV lower in 8 of 28 repeated cases (by up to 1.19 eV), and to another sort of outcome in 3. On bare oxides alone, it found a lower one in 4 of 7. "], "members": [{"member": "MgF₂", "note": "F* + SiCl₃(CH₃) → Cl* + SiFCl₂(CH₃). Si goes to a bridging F that isn't bonded to that Mg atom. Once the gas had left, the ligand moved to another atom.", "r²SCAN+rVV10": -0.1, "HSE06-D3(BJ)": -0.17, "rev-vdW-DF2": 0.02, "RPBE": 0.96, "ωB97M-V": -0.11}, {"member": "ZnF₂", "note": "F* + SiCl₃(CH₃) → Cl* + SiFCl₂(CH₃). Si goes to a bridging F that isn't bonded to that Zn atom.", "r²SCAN+rVV10": -0.24, "HSE06-D3(BJ)": -0.16, "rev-vdW-DF2": -0.07, "RPBE": 1.0, "ωB97M-V": -0.21}], "agreement": {"margin": 0.03, "all methods but RPBE": {"on_each_member's_sign": {"agree": 1, "disagree": 0, "too_close_to_tell": 1}, "on_each_pair's_order": {"agree": 0, "disagree": 0, "too_close_to_tell": 1}}, "all methods": {"on_each_member's_sign": {"agree": 0, "disagree": 2}, "on_each_pair's_order": {"agree": 0, "disagree": 1}}, "HSE06-D3(BJ) against r²SCAN+rVV10": {"on_each_member's_sign": {"agree": 2, "disagree": 0}, "on_each_pair's_order": {"agree": 0, "disagree": 0, "too_close_to_tell": 1}, "mean_difference": 0.005, "mean_absolute_difference_as_percent_of_the_mean_size": 44.1, "mean_absolute_difference_in_changes_between_members_as_percent_of_their_mean_size": 107.1}, "rev-vdW-DF2 against r²SCAN+rVV10": {"on_each_member's_sign": {"agree": 1, "disagree": 0, "too_close_to_tell": 1}, "on_each_pair's_order": {"agree": 1, "disagree": 0}, "mean_difference": 0.145, "mean_absolute_difference_as_percent_of_the_mean_size": 85.3, "mean_absolute_difference_in_changes_between_members_as_percent_of_their_mean_size": 35.7}, "ωB97M-V against r²SCAN+rVV10": {"on_each_member's_sign": {"agree": 2, "disagree": 0}, "on_each_pair's_order": {"agree": 1, "disagree": 0}, "mean_difference": 0.01, "mean_absolute_difference_as_percent_of_the_mean_size": 11.8, "mean_absolute_difference_in_changes_between_members_as_percent_of_their_mean_size": 28.6}, "RPBE against r²SCAN+rVV10": {"on_each_member's_sign": {"agree": 0, "disagree": 2}, "on_each_pair's_order": {"agree": 0, "disagree": 1}, "mean_difference": 1.15, "mean_absolute_difference_as_percent_of_the_mean_size": 676.5, "mean_absolute_difference_in_changes_between_members_as_percent_of_their_mean_size": 128.6}}}, {"quantity": "the adsorption energy, in eV", "methods_and_checks": ["A model of a step in thermal atomic layer etching. Materials and reagents are varied systematically, so this pair needn't be a known or workable etch. A star marks what is bound to the surface. Each gas is the one written molecule, though some would condense or form dimers, as those of Al and Ga do strongly. Plane-wave PAW DFT on slabs in the DFT code, with no zero-point terms. A learned potential proposed the structures, r²SCAN+rVV10 converged them, and any other method is a single point on those. This sort missed our check against the temperatures at which chlorosilanes begin to exchange Cl for F on fluoride powders, which tests only an order. Over 14 cases, the path's highest point over the free reagent in r²SCAN+rVV10 put 16 of 22 like pairs (73%) in the measured order, where the mark was 75% and chance gives 50%. No other reagent or sort of surface was tested. Si(CH₃)₄, which doesn't react, lay above SiCl₄ on 5 of the 5 fluorides that have both values, where the mark was 5 of 6. No single step's measured barrier was found. RPBE has no dispersion term, so can put a state that dispersion binds, as it does a large adsorbed molecule, far too high. The methods' agreement is therefore also counted without it. A search with twice the effort and another seed led DFT to a highest saddle or a product over 0.1 eV lower in 8 of 28 repeated cases (by up to 1.19 eV), and to another sort of outcome in 3. On bare oxides alone, it found a lower one in 4 of 7. "], "members": [{"member": "MgF₂", "note": "F* + SiCl₃(CH₃) → Cl* + SiFCl₂(CH₃). Once the gas had left, the ligand moved to another atom.", "r²SCAN+rVV10": -0.94, "HSE06-D3(BJ)": -1.01, "rev-vdW-DF2": -0.78, "RPBE": 0.06, "ωB97M-V": -0.93}, {"member": "ZnF₂", "note": "F* + SiCl₃(CH₃) → Cl* + SiFCl₂(CH₃).", "r²SCAN+rVV10": -1.04, "HSE06-D3(BJ)": -0.94, "rev-vdW-DF2": -0.8, "RPBE": 0.22, "ωB97M-V": -0.95}], "agreement": {"margin": 0.03, "all methods but RPBE": {"on_each_member's_sign": {"agree": 2, "disagree": 0}, "on_each_pair's_order": {"agree": 0, "disagree": 1}}, "all methods": {"on_each_member's_sign": {"agree": 0, "disagree": 2}, "on_each_pair's_order": {"agree": 0, "disagree": 1}}, "HSE06-D3(BJ) against r²SCAN+rVV10": {"on_each_member's_sign": {"agree": 2, "disagree": 0}, "on_each_pair's_order": {"agree": 0, "disagree": 1}, "mean_difference": 0.015, "mean_absolute_difference_as_percent_of_the_mean_size": 8.6, "mean_absolute_difference_in_changes_between_members_as_percent_of_their_mean_size": 170.0}, "rev-vdW-DF2 against r²SCAN+rVV10": {"on_each_member's_sign": {"agree": 2, "disagree": 0}, "on_each_pair's_order": {"agree": 0, "disagree": 0, "too_close_to_tell": 1}, "mean_difference": 0.2, "mean_absolute_difference_as_percent_of_the_mean_size": 20.2, "mean_absolute_difference_in_changes_between_members_as_percent_of_their_mean_size": 80.0}, "ωB97M-V against r²SCAN+rVV10": {"on_each_member's_sign": {"agree": 2, "disagree": 0}, "on_each_pair's_order": {"agree": 0, "disagree": 0, "too_close_to_tell": 1}, "mean_difference": 0.05, "mean_absolute_difference_as_percent_of_the_mean_size": 5.1, "mean_absolute_difference_in_changes_between_members_as_percent_of_their_mean_size": 80.0}, "RPBE against r²SCAN+rVV10": {"on_each_member's_sign": {"agree": 0, "disagree": 2}, "on_each_pair's_order": {"agree": 0, "disagree": 1}, "mean_difference": 1.13, "mean_absolute_difference_as_percent_of_the_mean_size": 114.1, "mean_absolute_difference_in_changes_between_members_as_percent_of_their_mean_size": 260.0}}}, {"quantity": "the reaction energy, in eV", "methods_and_checks": ["A model of a step in thermal atomic layer etching. Materials and reagents are varied systematically, so this pair needn't be a known or workable etch. A star marks what is bound to the surface. Each gas is the one written molecule, though some would condense or form dimers, as those of Al and Ga do strongly. Plane-wave PAW DFT on slabs in the DFT code, with no zero-point terms. A learned potential proposed the structures, r²SCAN+rVV10 converged them, and any other method is a single point on those. This sort missed our check against the temperatures at which chlorosilanes begin to exchange Cl for F on fluoride powders, which tests only an order. Over 14 cases, the path's highest point over the free reagent in r²SCAN+rVV10 put 16 of 22 like pairs (73%) in the measured order, where the mark was 75% and chance gives 50%. No other reagent or sort of surface was tested. Si(CH₃)₄, which doesn't react, lay above SiCl₄ on 5 of the 5 fluorides that have both values, where the mark was 5 of 6. No single step's measured barrier was found. RPBE has no dispersion term, so can put a state that dispersion binds, as it does a large adsorbed molecule, far too high. The methods' agreement is therefore also counted without it. A search with twice the effort and another seed led DFT to a highest saddle or a product over 0.1 eV lower in 8 of 28 repeated cases (by up to 1.19 eV), and to another sort of outcome in 3. On bare oxides alone, it found a lower one in 4 of 7. "], "members": [{"member": "MgF₂", "note": "F* + SiCl₃(CH₃) → Cl* + SiFCl₂(CH₃). Once the gas had left, the ligand moved to another atom. A first search with the ligand held on the reacting atom put it 0.5 eV higher in r²SCAN+rVV10.", "r²SCAN+rVV10": -0.17, "HSE06-D3(BJ)": -0.19, "rev-vdW-DF2": -0.05, "RPBE": 0.08, "ωB97M-V": -0.18}, {"member": "ZnF₂", "note": "F* + SiCl₃(CH₃) → Cl* + SiFCl₂(CH₃).", "r²SCAN+rVV10": -0.78, "HSE06-D3(BJ)": -0.72, "rev-vdW-DF2": -0.76, "RPBE": -0.53, "ωB97M-V": -0.79}], "agreement": {"margin": 0.03, "all methods but RPBE": {"on_each_member's_sign": {"agree": 2, "disagree": 0}, "on_each_pair's_order": {"agree": 1, "disagree": 0}}, "all methods": {"on_each_member's_sign": {"agree": 1, "disagree": 1}, "on_each_pair's_order": {"agree": 1, "disagree": 0}}, "HSE06-D3(BJ) against r²SCAN+rVV10": {"on_each_member's_sign": {"agree": 2, "disagree": 0}, "on_each_pair's_order": {"agree": 1, "disagree": 0}, "mean_difference": 0.02, "mean_absolute_difference_as_percent_of_the_mean_size": 8.4, "mean_absolute_difference_in_changes_between_members_as_percent_of_their_mean_size": 13.1}, "rev-vdW-DF2 against r²SCAN+rVV10": {"on_each_member's_sign": {"agree": 2, "disagree": 0}, "on_each_pair's_order": {"agree": 1, "disagree": 0}, "mean_difference": 0.07, "mean_absolute_difference_as_percent_of_the_mean_size": 14.7, "mean_absolute_difference_in_changes_between_members_as_percent_of_their_mean_size": 16.4}, "ωB97M-V against r²SCAN+rVV10": {"on_each_member's_sign": {"agree": 2, "disagree": 0}, "on_each_pair's_order": {"agree": 1, "disagree": 0}, "mean_difference": -0.01, "mean_absolute_difference_as_percent_of_the_mean_size": 2.1, "mean_absolute_difference_in_changes_between_members_as_percent_of_their_mean_size": 0.0}, "RPBE against r²SCAN+rVV10": {"on_each_member's_sign": {"agree": 1, "disagree": 1}, "on_each_pair's_order": {"agree": 1, "disagree": 0}, "mean_difference": 0.25, "mean_absolute_difference_as_percent_of_the_mean_size": 52.6, "mean_absolute_difference_in_changes_between_members_as_percent_of_their_mean_size": 0.0}}}]}